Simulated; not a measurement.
{"formula": "C4H4IN3", "space_group": "Cmce", "property": "Bader charges", "method": {"name": "r²SCAN+rVV10, with Bader's analysis of the density", "program": "our DFT code", "known_error": "In our tests on over 100 crystals, our DFT code's and VASP's mean charges of an element differed by 0.01 e in the median, and by about 0.3 e at most, in perchlorates, where our DFT code's match a calculation with all the electrons."}, "notes": ["Sites are numbered by element in the order of the structure's list, and are given only where an element's atoms differ by 0.05 e or more.", "A Bader charge is not an oxidation state: in a salt it's usually smaller, and in an alloy it also counts how the atoms share the space.", "Our own script averages the atoms' charges, and gives any maximum of the density on a bond between two like atoms of a non-metal or metalloid to those atoms.", "The values leave out spin–orbit coupling.", "The remaining notes are on the crystal's structure and ground state.", "In a crystal of molecules, the gap in r²SCAN+rVV10 was typically 35 to 45% narrower than by G₀W₀ in our tests."], "structure": {"cell": {"a": 7.794, "b": 8.217, "c": 17.863}, "sites": [["C", "8f", 0, 0.0714, 0.1463], ["C", "8f", 0, 0.1796, 0.9493], ["C", "16g", 0.1523, -0.0052, 0.8805], ["H", "16g", 0.1129, 0.1606, 0.5201], ["H", "16g", 0.2241, 0.0542, 0.3637], ["N", "8f", 0, 0.1904, 0.4947], ["N", "16g", 0.154, 0.1193, 0.9277], ["I", "8f", 0, 0.2664, 0.2211]], "relaxed_in": "r²SCAN+rVV10", "starting_structure": "a measured one from the Crystallography Open Database"}, "values": {"mean_charges_e": {"C": 0.65, "H": 0.29, "N": -1.3, "I": 0.13}, "charges_of_unlike_sites_e": {"C1": -0.27, "C2": 1.63, "C3": 0.62, "H1": 0.49, "H2": 0.09}, "mean_basin_volumes_Å3": {"C": 8.3, "H": 4.8, "N": 15.6, "I": 43.5}}, "ground_state": {"method": "r²SCAN+rVV10", "program": "our DFT code", "energy_above_hull_meV_per_atom": 257, "magnetic_order": "none"}, "notes_on_the_results": {"notes": ["The remaining notes are on the crystal's structure and ground state.", "Its volume ends 6% smaller than in the measured structure from which it began. The calculation leaves out thermal and zero-point expansion."]}, "run_times": {"this_property": ["Our DFT code, r²SCAN+rVV10 single point with Bader charges (48 atoms, 100 k-points): 16 s on 16 vCPUs (AMD EPYC)."]}}